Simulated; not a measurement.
{"formula": "Y2RuZn6", "space_group": "P-3m1", "property": "electric field gradients and quadrupole couplings", "method": {"name": "r²SCAN", "program": "dft", "known_error": "In our tests on 74 crystals, 83 quadrupole couplings of various elements lay typically 10% from the measured ones, and within 25% four times in five, though small ones can be far off."}, "notes": ["The gradients are for atoms at rest. Vzz is the tensor's principal value of largest size. A coupling is the size of eQVzz/h, for the isotope's tabulated quadrupole moment Q (Stone, IAEA, INDC(NDS)-0833, 2021)."], "caution": "Some of these results are doubtful; see the notes after them.", "values": {"sites": {"Y": {"Vzz_1e21_V_per_m2": 3.78, "asymmetry": 0.0}, "Ru": {"Vzz_1e21_V_per_m2": 3.61, "asymmetry": 0.0, "isotope": "101Ru", "quadrupole_coupling_size_MHz": 40.2, "highest_NQR_line_MHz": 12.1}, "Zn": {"Vzz_1e21_V_per_m2": -3.9, "asymmetry": 0.1, "Vzz_axis": "towards a neighbouring Ru", "isotope": "67Zn", "quadrupole_coupling_size_MHz": 11.5, "highest_NQR_line_MHz": 3.44}}}, "structure": {"cell": {"a": 5.616, "c": 5.729}, "sites": [["Y", "2d", "1/3", "2/3", 0.1471], ["Ru", "1a", 0, 0, 0], ["Zn", "6i", 0.1765, 0.8235, 0.6686]], "relaxed_in": "r²SCAN", "starting_structure": "a calculated one from the Alexandria database"}, "ground_state": {"method": "r²SCAN", "program": "dft", "energy_above_hull_meV_per_atom": 29, "magnetic_order": "none"}, "notes_on_the_results": {"notes": ["Among the atoms of Zn, Vzz lies along 3 different directions.", "At Y and Ru, a coarser mesh of k-points may change the gradient by up to a quarter, or by 0.04 × 10²¹ V/m² where it is small."]}, "run_times": {"this_property": ["r²SCAN single point with electric field gradients, 2 runs (9 atoms): 11 s (1,617 k-points) and 18 s (3,150 k-points) on 16 vCPUs (AMD EPYC)."]}}